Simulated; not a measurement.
{"formula": "Sr3P6O6N8", "space_group": "P-3", "property": "point defect", "of": {"defect": "Mn on Sr's site", "site": ["Sr", "2d", "1/3", "2/3", 0.1158]}, "method": {"name": "HSE06 supercell at one k-point, with the atoms held where r²SCAN left them after a search in PBEsol, and corrected for its size", "program": "VASP 6.6.1, with our DFT code for the band gap and the permittivities, and pydefect 0.10.1 for the correction", "known_error": "Twelve levels of V to Ni in five semiconductors, none an oxide or halide, lay 0.2 eV too near the valence band on average and up to 0.75."}, "notes": ["The remaining notes are on the crystal's structure and ground state.", "The gap in r²SCAN is typically 20 to 30% too narrow, by our tests."], "caution": "Some of these results are doubtful; see the notes after them.", "values": {"host_band_gap_eV": 6.01, "stable_charges": [0, -2, -3], "transition_levels": [{"charges": "0/-2", "above_valence_band_eV": 4.61, "below_conduction_band_eV": 1.4}, {"charges": "-2/-3", "above_valence_band_eV": 5.66, "below_conduction_band_eV": 0.35}]}, "structure": {"cell": {"a": 7.312, "c": 6.031}, "sites": [["Sr", "1a", 0, 0, 0], ["Sr", "2d", "1/3", "2/3", 0.1158], ["P", "6g", 0.176, 0.3982, 0.6104], ["O", "6g", 0.0739, 0.3641, 0.8387], ["N", "2d", "1/3", "2/3", 0.58], ["N", "6g", 0.0275, 0.3302, 0.3942]], "relaxed_in": "r²SCAN", "starting_structure": "a measured one from the Crystallography Open Database"}, "ground_state": {"method": "r²SCAN", "program": "our DFT code", "energy_above_hull_meV_per_atom": 0, "magnetic_order": "none"}, "notes_on_the_results": {"notes": ["Charges from +3 to −3 were calculated, in a supercell of 69 atoms whose images lie 9.5 Å apart. There, at one mean-value k-point, away from Γ, VASP relaxed 45 defect structures with PBEsol, and then, with r²SCAN, the best at each charge that the defect held. A relaxation stops, often at its first step in the second functional, once it is predicted to gain under 4 meV more in the first or 8 meV in the second, and that gain is counted. One that runs out of steps may have up to 50 meV left. The size correction (after Kumagai and Oba) uses a static permittivity of 9.9 to 12.9 by axis. Of two sites it is on the one that is lowest at a charge of +3, by 0.60 eV in PBEsol. Its other charges were started only there, and on another site its levels may differ.", "VASP then ran HSE06 on seven of the defect's structures and on the perfect cell, with the atoms held. Those are the states that were stable in r²SCAN or might become so, with any other spin that lay lowest in PBEsol but that neither of the two could hold, and the hybrid hasn't tested any other charge. The valence-band top is the perfect cell's highest level, moved by r²SCAN's step from its k-point to the true top, and the gap of 6.0 eV is HSE06's by our DFT code.", "As the Fermi level rises through the gap, the defect's charge goes from 0 to −2, then −3. (0/−2) lies 4.61 eV above the valence-band top and 1.40 eV below the conduction-band bottom. It takes more than one electron at once (negative U), and there the charge −1 lies 0.20 eV higher. (−2/−3) lies 5.66 eV above the valence-band top and 0.35 eV below the conduction-band bottom. No positive state was found to be stable in the gap (though the crossing (+2/0) lies only 0.26 eV inside the valence band).", "Counting from the valence-band top, the study from r²SCAN's energies, in the same gap, has (0/−2) at 4.57 eV; (−2/−3) at 5.03 eV.", "At a charge of 0, with five unpaired electrons and 98% of the atoms' spin on one Mn, it has 3 O at 2.08 to 3.00 Å and 3 N at 2.18 to 2.99 Å, where Sr had 6 O at 2.66 to 2.89 Å and 5 N at 2.80 to 3.23 Å (of which 3 O are now 3.04 to 3.87 Å away and 2 N are now 3.47 to 3.58 Å away), and lies 0.9 Å off the site. At a charge of −2, with five unpaired electrons and 97% of the atoms' spin on one Mn, it has 3 N at 2.12 to 2.70 Å and 2 O at 2.22 to 2.41 Å, where Sr had 6 O at 2.66 to 2.89 Å and 5 N at 2.80 to 3.23 Å (of which 4 O are now 3.15 to 4.01 Å away and 2 N are now 3.73 to 3.83 Å away), and lies 1.1 Å off the site, and one N atom has moved 1.2 Å towards the defect's site. At a charge of −3, with two unpaired electrons and 87% of the atoms' spin on one Mn, it has 2 P at 2.02 to 2.19 Å, 3 N at 2.08 to 2.14 Å and 1 O at 2.55 Å, where Sr had 6 O at 2.66 to 2.89 Å and 5 N at 2.80 to 3.23 Å (of which 5 O are now 3.20 to 4.98 Å away and 3 N are now 3.44 to 4.83 Å away), and lies 2.3 Å off the site, and one N atom has moved 1.3 Å away from the defect's site.", "In HSE06 some of the charge is in a band at a charge of +1, so that state is left out.", "At a charge of −3 at least one starting structure didn't settle, or rearranged the whole cell, and is left out. Where Mn has a partly filled d or f shell, its levels are less sure, since its structures and spins come from semilocal functionals, and a hybrid too can misplace such a shell.", "These further numbers aren't settled. A state at a charge of +3 isn't counted, since a carrier is held only weakly or loosely, and a distortion that wasn't calculated might trap it. If it is counted, then by HSE06's own states, at +3, +2, +1, 0, −1, −2 and −3, the uncounted state at a charge of +3 misses being stable by 0.54 eV. The energy of so spread a hole depends on the cell. At its one k-point, the perfect crystal's highest filled level lies 0.27 eV below the valence-band top, and the hole gains up to 0.16 eV by exchange with itself.", "At a charge of −3 it has moved so far that it is really an interstitial beside a vacancy. Only the nearest neighbours are listed, so longer bonds may be left out.", "In the study in r²SCAN, the last electron at a charge of −2 and −3 is bound hardly more deeply, if at all, than one that traps itself in the perfect crystal, which gains 1.40 eV with its self-interaction avoided. So it may belong or pass to the host, and those charges may not be stable. HSE06 often makes so wide a gap too narrow, by a few tenths of an eV or, in the widest, by over 2 eV, so levels may lie further from one edge or both than is given, and one just inside the true gap may be missed."]}, "run_times": {"this_property": ["Our DFT code, r²SCAN single point (23 atoms, 4×4×4 k-mesh): 12 s on 4 vCPUs (AMD EPYC).", "Our DFT code, HSE06 single point with band energies (23 atoms, 3×3×3 k-mesh, bands at 2 k-points): 49 s on 16 vCPUs (AMD EPYC).", "Our DFT code, r²SCAN single point with band energies (23 atoms, 80 k-points, bands at 4 k-points): 10 s on 4 vCPUs (AMD EPYC).", "Our DFT code, r²SCAN DFPT Γ-point phonons, permittivity and Born charges with their ground state (23 atoms, 4×4×4 k-mesh, further k-points of its own for the field's response): 53 s on 16 vCPUs (AMD EPYC).", "pydefect, finite-size charge corrections, 53 runs: 2 to 3 s each on 4 vCPUs, summing to 2.1 min.", "Its runs, timed or not, include those on the perfect crystal, and the semilocal search for the defect's structures."]}}